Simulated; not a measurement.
{"formula": "Ti4AuInN2", "space_group": "P-6m2", "property": "Bader charges", "method": {"name": "r²SCAN, with Bader's analysis of the density", "program": "our DFT code", "known_error": "In our tests on over 100 crystals, our DFT code's and VASP's mean charges of an element differed by 0.01 e in the median, and by about 0.3 e at most, in perchlorates, where our DFT code's match a calculation with all the electrons."}, "notes": ["Sites are numbered by element in the order of the structure's list, and are given only where an element's atoms differ by 0.05 e or more.", "A Bader charge is not an oxidation state: in a salt it's usually smaller, and in an alloy it also counts how the atoms share the space.", "Our own script averages the atoms' charges, and gives any maximum of the density on a bond between two like atoms of a non-metal or metalloid to those atoms.", "Electrons between the atoms, as in an electride, count as an atom's unless the density has a maximum there.", "The values leave out spin–orbit coupling."], "structure": {"cell": {"a": 3.057, "c": 13.673}, "sites": [["Ti", "2g", 0, 0, 0.3251], ["Ti", "2h", "1/3", "2/3", 0.1627], ["Au", "1a", 0, 0, 0], ["In", "1d", "1/3", "2/3", 0.5], ["N", "2i", "2/3", "1/3", 0.244]], "relaxed_in": "r²SCAN", "starting_structure": "a calculated one from the Open Quantum Materials Database"}, "values": {"mean_charges_e": {"Ti": 1.49, "Au": -1.22, "In": -0.86, "N": -1.94}, "charges_of_unlike_sites_e": {"Ti1": 1.4, "Ti2": 1.58}, "mean_basin_volumes_Å3": {"Ti": 9.9, "Au": 23.6, "In": 24.4, "N": 11.7}}, "ground_state": {"method": "r²SCAN", "program": "our DFT code", "energy_above_hull_meV_per_atom": 18, "magnetic_order": "none"}, "run_times": {"this_property": ["Our DFT code, r²SCAN single point with Bader charges (8 atoms, 1,024 k-points): 29 s on 4 vCPUs (AMD EPYC)."]}}